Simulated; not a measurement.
{"formula": "AgTaF6", "space_group": "R-3", "property": "spin–orbit splittings at the band edges", "method": {"name": "r²SCAN with spin–orbit coupling", "program": "dft", "known_error": "In our tests on 11 semiconductors with no atom heavier than tellurium, r²SCAN's split-off energies were typically 5% under the measured ones (in Carrier and Wei, arXiv:cond-mat/0403409), while its gaps are usually too narrow, and its spin splittings have had only one test against measurement (Sakano et al., arXiv:1205.3005)."}, "notes": ["The bands, and so the gap, were made self-consistent with spin–orbit coupling, with no atom moved.", "The crystal has an inversion, which with time reversal keeps every level twofold, so no band's spins are split.", "Coordinates of k are in the reciprocal axes of the conventional cell.", "The remaining notes are on the crystal's structure and ground state.", "r²SCAN puts Cu's and Ag's filled d levels too high, so such a compound's gap is typically 1 to 2 eV too narrow, and can close.", "With spin–orbit coupling a gap in r²SCAN is usually too narrow, so it needn't be nearer the real one than the gap without."], "values": {"r²SCAN_gap_without_the_coupling_eV": 3.87, "r²SCAN_gap_with_the_coupling_eV": 3.7, "valence_top_at": "zone-boundary point k = (0, 0, 1.5)", "conduction_bottom_at": "zone-boundary point k = (0, 0.5, 1)", "valence_spin_splitting_meV": 0, "valence_spin_splitting_coefficient_α_eV_Å": 0, "conduction_spin_splitting_meV": 0, "conduction_spin_splitting_coefficient_α_eV_Å": 0}, "structure": {"cell": {"a": 5.273, "c": 16.139}, "sites": [["Ag", "3a", 0, 0, 0], ["Ta", "3b", 0, 0, 0.5], ["F", "18f", 0.0003, 0.2944, 0.5689]], "relaxed_in": "r²SCAN", "starting_structure": "a calculated one from the Alexandria database"}, "ground_state": {"method": "r²SCAN", "program": "dft", "energy_above_hull_meV_per_atom": 6, "magnetic_order": "none"}, "notes_on_the_results": {"notes": ["Without the coupling, the conduction edge at the zone-boundary point k = (0, 0.5, 1) has three levels within 328 meV. With it, the second pair of levels there lies 233 meV higher than the first, and the third 634 meV higher. The closest fit to one threefold level has a split-off energy of 465 meV, with the reverse of the coupling's sign in p orbitals. That doesn't count as a value, since levels so far apart may be unrelated, and fit by chance.", "Without the coupling, the valence edge isn't a threefold level that lies clear of the other bands, so it gets no split-off energy.", "The remaining notes are on the crystal's structure and ground state.", "The crystal lies 6 meV per atom above another structure of this formula, a measured one (COD 1509333) in space group P4_2/mcm."]}, "run_times": {"this_property": ["r²SCAN+SOC single point with band energies (8 atoms, 81 k-points, with a search for the band edges over many further k-points): 7 s on 16 vCPUs (AMD EPYC)."]}}